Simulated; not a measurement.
{"formula": "NaMg3AlMo5O20", "space_group": "P-1", "property": "Bader charges", "method": {"name": "r²SCAN, with Bader's analysis of the density", "program": "our DFT code", "known_error": "In our tests on over 100 crystals, our DFT code's and VASP's mean charges of an element differed by 0.01 e in the median, and by about 0.3 e at most, in perchlorates, where our DFT code's match a calculation with all the electrons."}, "notes": ["Sites are numbered by element in the order of the structure's list, and are given only where an element's atoms differ by 0.05 e or more.", "A Bader charge is not an oxidation state: in a salt it's usually smaller, and in an alloy it also counts how the atoms share the space.", "Our own script averages the atoms' charges, and gives any maximum of the density on a bond between two like atoms of a non-metal or metalloid to those atoms.", "The remaining notes are on the crystal's structure and ground state.", "In a wide-gap oxide of Ti, V, Nb, Ta, Mo or W, the gap in r²SCAN is typically 0 to 15% below the measured edge of absorption, by our tests."], "structure": {"cell": {"a": 6.846, "b": 6.929, "c": 17.607, "alpha": 87.94, "beta": 87.7, "gamma": 78.66}, "sites": [["Na", "2i", 0.1086, 0.3363, 0.3107], ["Mg", "2i", 0.168, 0.0853, 0.1138], ["Mg", "2i", 0.1837, 0.8277, 0.4932], ["Mg", "2i", 0.2231, 0.5722, 0.8746], ["Al", "2i", 0.2523, 0.3008, 0.7358], ["Mo", "2i", 0.2139, 0.8257, 0.2824], ["Mo", "2i", 0.2484, 0.5466, 0.0876], ["Mo", "2i", 0.2722, 0.3063, 0.5308], ["Mo", "2i", 0.2714, 0.0611, 0.9032], ["Mo", "2i", 0.3179, 0.7799, 0.6928], ["O", "2i", 0.037, 0.6682, 0.2675], ["O", "2i", 0.085, 0.388, 0.1229], ["O", "2i", 0.1251, 0.1334, 0.5049], ["O", "2i", 0.1462, 0.8712, 0.879], ["O", "2i", 0.1559, 0.0562, 0.2338], ["O", "2i", 0.1616, 0.7941, 0.1134], ["O", "2i", 0.1764, 0.7998, 0.6117], ["O", "2i", 0.1949, 0.8767, 0.3781], ["O", "2i", 0.1996, 0.5311, 0.4814], ["O", "2i", 0.1969, 0.1215, 0.9959], ["O", "2i", 0.2266, 0.589, 0.7517], ["O", "2i", 0.2346, 0.2853, 0.8428], ["O", "2i", 0.2525, 0.3432, 0.6309], ["O", "2i", 0.26, 0.5354, 0.9887], ["O", "2i", 0.2859, 0.0197, 0.7324], ["O", "2i", 0.4355, 0.2969, 0.333], ["O", "2i", 0.4666, 0.7184, 0.2619], ["O", "2i", 0.4752, 0.0355, 0.1028], ["O", "2i", 0.4777, 0.457, 0.1284], ["O", "2i", 0.4819, 0.7905, 0.494]], "relaxed_in": "r²SCAN", "starting_structure": "a calculated one from the Materials Project"}, "values": {"mean_charges_e": {"Na": 0.91, "Mg": 1.78, "Al": 2.61, "Mo": 2.76, "O": -1.13}, "charges_of_unlike_sites_e": {"O1": -1.23, "O2": -1.22, "O3": -1.2, "O4": -1.19, "O5": -1.12, "O6": -1.15, "O7": -1.06, "O8": -1.03, "O9": -1.09, "O10": -1.03, "O11": -1.28, "O12": -1.3, "O13": -1.22, "O14": -1.08, "O15": -1.21, "O16": -0.96, "O17": -1.15, "O18": -1.04, "O19": -1.07, "O20": -1.05}, "mean_basin_volumes_Å3": {"Na": 9.4, "Mg": 4.7, "Al": 3.3, "Mo": 10.9, "O": 16.4}}, "ground_state": {"method": "r²SCAN", "program": "our DFT code", "energy_above_hull_meV_per_atom": 0, "magnetic_order": "none"}, "run_times": {"this_property": ["Our DFT code, r²SCAN single point with Bader charges (60 atoms, 60 k-points): 63 s on 16 vCPUs (AMD EPYC)."]}}